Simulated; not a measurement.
{"formula": "Ca3PbH2", "space_group": "Cmcm", "property": "Seebeck coefficient against doping and temperature", "of": {"carriers": "holes"}, "method": {"name": "Boltzmann equation at a constant relaxation time, on HSE06's bands with spin–orbit coupling, as our own script fitted them to its levels and r²SCAN's", "program": "The DFT code and BoltzTraP2 26.3.1", "known_error": "In our tests on five undoped semimetals at 300 K, it had the wrong sign in two, and missed the measured coefficients by 8 to 79 μV/K, while it gave another, Fe₂VAl, a false gap of about 1 eV. In later tests with the DFT code on ScAs and WSi₂, whose bands overlap by over 1 eV, it had the right signs, and missed their small coefficients by up to 7 μV/K. In our tests on 16 doped crystals with gaps under 1 eV in r²SCAN, it missed 66 measured coefficients by 20 μV/K in the median, and nine in ten by under 70."}, "notes": ["BoltzTraP2 interpolated the bands from 161 k-points that symmetry leaves distinct, and misses further points near the edges by about 1 meV.", "The undoped values hang on the gap, and the coefficient above all on the assumption that electrons and holes have the same relaxation time. At 300 K they hold only for a perfect crystal, since a real one's defects can outnumber so few carriers.", "Each mass is that of one parabolic band with as many holes and the same conductivity or Seebeck coefficient. Those are of the holes alone, and count the undoped crystal's own among them.", "The values without an axis are for grains of all orientations side by side.", "While one sign of carrier conducts, the coefficient depends on how the relaxation time changes with energy, and not on its length. The second set of values has scattering in proportion to the density of states, which in doped crystals missed measurements by more, nearly always falling short, and sometimes had the wrong sign.", "Doping only moves the Fermi level in the static crystal's bands, which is crude at 10²¹ per cm³. Phonon drag and polarons are left out, and whether the crystal can be so doped or so heated isn't calculated.", "The remaining notes are on the crystal's structure and ground state.", "The ground state's two gaps alone don't show whether spin–orbit coupling has inverted the bands.", "Without spin–orbit coupling, the gap in r²SCAN of a compound of Pb, Bi or Po can be far wider than the real one, as it is in PbTe and Bi₂Te₃.", "With spin–orbit coupling a gap in r²SCAN is usually too narrow, unless the bands are inverted, so it needn't be nearer the real one than the gap without."], "caution": "Some of these results are doubtful; see the notes after them.", "values": {"net_doping_per_cm3": [1e+18, 1e+19, 1e+20, 1e+21], "seebeck_coefficient_microvolt_per_K": {"300 K": [396, 211, 69, 51], "600 K": [-3, 263, 146, 85], "900 K": [-107, 1, 204, 112]}, "seebeck_coefficient_with_scattering_by_density_of_states_microvolt_per_K": {"300 K": [333, 155, 21, -73], "600 K": [-115, 164, 64, -57], "900 K": [-167, -118, 82, -26]}, "seebeck_coefficient_by_axis_microvolt_per_K": {"a": {"300 K": [398, 210, 69, 14], "600 K": [273, 294, 137, 42], "900 K": [130, 211, 196, 72]}, "b": {"300 K": [397, 216, 72, 144], "600 K": [-128, 252, 191, 163], "900 K": [-157, -51, 267, 174]}, "c": {"300 K": [387, 210, 69, 77], "600 K": [-211, 188, 155, 115], "900 K": [-220, -160, 191, 139]}}, "conductivity_over_relaxation_time_1e18_per_ohm_m_s": {"300 K": [0.074, 0.71, 5.5, 16], "600 K": [0.26, 0.56, 4.1, 16], "900 K": [1.1, 1.0, 2.9, 14]}, "conductivity_over_relaxation_time_by_axis_1e18_per_ohm_m_s": {"a": {"300 K": [0.15, 1.5, 11, 29], "600 K": [0.32, 1.1, 8.2, 26], "900 K": [0.99, 1.2, 5.3, 22]}, "b": {"300 K": [0.018, 0.17, 1.4, 7.5], "600 K": [0.1, 0.16, 1.2, 8.8], "900 K": [0.53, 0.45, 1.1, 8.7]}, "c": {"300 K": [0.051, 0.48, 3.7, 12], "600 K": [0.37, 0.43, 2.8, 13], "900 K": [1.9, 1.4, 2.2, 12]}}, "undoped_seebeck_coefficient_microvolt_per_K": {"300 K": -75, "600 K": -89, "900 K": -117}, "undoped_seebeck_coefficient_with_scattering_by_density_of_states_microvolt_per_K": {"300 K": -197, "600 K": -171, "900 K": -170}, "undoped_seebeck_coefficient_by_axis_microvolt_per_K": {"a": {"300 K": 383, "600 K": 219, "900 K": 118}, "b": {"300 K": -274, "600 K": -200, "900 K": -165}, "c": {"300 K": -370, "600 K": -259, "900 K": -223}}, "undoped_conductivity_over_relaxation_time_1e18_per_ohm_m_s": {"300 K": 0.0085, "600 K": 0.27, "900 K": 1.2}, "undoped_conductivity_over_relaxation_time_by_axis_1e18_per_ohm_m_s": {"a": {"300 K": 0.0096, "600 K": 0.28, "900 K": 0.98}, "b": {"300 K": 0.0033, "600 K": 0.11, "900 K": 0.55}, "c": {"300 K": 0.013, "600 K": 0.43, "900 K": 1.9}}, "undoped_carriers_of_each_sign_per_cm3": {"300 K": 4.8e+16, "600 K": 1.9e+18, "900 K": 9.7e+18}, "fermi_level_below_the_valence_band_top_eV": {"300 K": [-0.06, 0.01, 0.13, 0.31], "600 K": [-0.13, -0.06, 0.09, 0.28], "900 K": [-0.17, -0.13, 0.02, 0.25]}, "conductivity_mass_in_electron_masses": {"300 K": [0.38, 0.4, 0.52, 1.7], "600 K": [0.53, 0.55, 0.69, 1.8], "900 K": [0.87, 0.88, 1.0, 2.0]}, "seebeck_mass_in_electron_masses": {"300 K": [0.48, 0.49, 0.51, 1.7], "600 K": [0.56, 0.56, 0.64, 1.5], "900 K": [0.77, 0.77, 0.85, 1.4]}, "highest_power_factor_over_relaxation_time_1e10_W_per_m_K2_s": {"300 K": 4.1, "600 K": 11, "900 K": 18}, "doping_at_that_power_factor_per_cm3": {"300 K": 1e+21, "600 K": 1e+21, "900 K": 1e+21}, "seebeck_coefficient_at_that_power_factor_microvolt_per_K": {"300 K": 51, "600 K": 85, "900 K": 112}, "with_a_coefficient_of_at_least_100_microvolt_per_K": {"highest_power_factor_over_relaxation_time_1e10_W_per_m_K2_s": {"300 K": 3.5, "600 K": 8.7}, "doping_at_that_power_factor_per_cm3": {"300 K": 2e+19, "600 K": 1e+20}, "seebeck_coefficient_at_that_power_factor_microvolt_per_K": {"300 K": 147, "600 K": 136}}, "gap_of_these_bands_eV": 0.26}, "structure": {"cell": {"a": 8.887, "b": 11.415, "c": 5.265}, "sites": [["Ca", "4c", 0, 0.1084, 0.25], ["Ca", "8g", 0.2033, 0.3893, 0.25], ["Pb", "4c", 0, 0.6929, 0.25], ["H", "8e", 0.1515, 0, 0]], "relaxed_in": "r²SCAN", "starting_structure": "a measured one from the Crystallography Open Database"}, "ground_state": {"method": "r²SCAN", "program": "dft", "energy_above_hull_meV_per_atom": 0, "magnetic_order": "none"}, "notes_on_the_results": {"notes": ["The bands are r²SCAN's, corrected by a fit to HSE06's own levels at 46 k-points. Near the edges the fit misses a point that is left out of it by about 2 meV, on average.", "The bands have a gap of 0.26 eV, against a gap of 0.15 eV in r²SCAN with spin–orbit coupling. HSE06 was made self-consistent on a thin k-mesh, which can widen a narrow gap by about 0.05 eV.", "Within 0.3 eV of their top, the valence bands have maxima at Γ (one valley).", "The undoped crystal's own electrons and holes change the coefficient by 10 μV/K or more up to 10¹⁹ per cm³ at 600 K and up to 10²⁰ at 900 K, and the second set's often at heavier doping and lower temperature too. Those values, of which some even have their sign reversed, hang on the gap, and on giving electrons and holes the same relaxation time.", "The highest power factor is sought among the dopings of 10¹⁷ to 10²¹ per cm³ that give the coefficient the carriers' own sign, and leave the Fermi level within 0.5 eV of the gap. At 300, 600 and 900 K it is still rising at one of those limits. At 300 and 600 K its coefficient is under 100 μV/K in size, so the carriers' own conduction of heat would leave a poor thermoelectric."]}, "run_times": {"this_property": ["r²SCAN+SOC single point with band energies, 6 runs (12 atoms, 80 k-points): from 9 s (bands at 5 k-points) to 24 s (bands at 63 k-points) on 16 vCPUs (AMD EPYC), summing to 95 s.", "Gaussian-process model of a hybrid's correction to the bands, 3 runs: 1 s each on 4 vCPUs (Intel Xeon), summing to 3 s.", "HSE06+SOC single point with band energies, 2 runs (12 atoms, 16 k-points, light settings): 81 s (bands at 17 k-points) and 1.7 min (bands at 21 k-points) on 16 vCPUs (AMD EPYC).", "BoltzTraP2, band interpolation and Boltzmann transport (12 atoms, 7 bands, 161 irreducible k-points): 8 s on 4 vCPUs (Intel Xeon).", "BoltzTraP2, band interpolation and search for valleys (12 atoms, 7 bands, 161 irreducible k-points): 5 s on 4 vCPUs (Intel Xeon).", "Together these used 75 vCPU-minutes."]}}